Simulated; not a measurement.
{"formula": "TmPO4", "space_group": "I4_1/amd", "property": "the electronic and static permittivities, Born charges and optical vibrations at Γ", "method": {"name": "the dielectric response, starting from the crystal as relaxed in BLYP", "program": "our DFT code", "run_in": "BLYP", "as_run": ["Our DFT code calculated the response to a field and the vibrations at Γ by perturbation theory in BLYP, for the relaxed crystal."], "by_quantity": ["birefringence: BLYP, of the electrons alone, at long wavelengths; in size", "refractive index: BLYP, of the electrons alone, at long wavelengths"], "in_general": "Perturbation theory gives the electronic permittivity and, except in most magnets, the Born charges. Where it can't take the ground state's functional, another stands in. Harmonic vibrations give the ions' part. Against measurements, r²SCAN's electronic permittivity was typically 5% off (HSE06's 2%), at worst 31% high or 66% low, and the top frequency 3%. Across 120 crystals, r²SCAN's static permittivity was typically 4% off below 20, and 21% above. Our DFT code gives the electrons' response and force constants. A repeat uses VASP. Our own scripts take slopes where runs give only forces or Berry phases, impose symmetry and sum rules, find the modes, and apply Gonze and Lee's formulas.", "caveats": ["Our PAW files hold the 4f electrons of Tm in the core, as those of a trivalent ion, so its 4f moments and levels are left out unless a method treats that shell by name."]}, "notes": ["Our DFT code calculated the response to a field and the vibrations at Γ by perturbation theory in BLYP, for the relaxed crystal."], "values": {"electronic_permittivity": 3.21, "static_permittivity": 9.5, "refractive_index": 1.792, "birefringence": 0.11, "lowest_optical_vibration_at_Γ_in_cm⁻¹": 126, "highest_vibration_at_Γ_without_the_longitudinal_shift_in_cm⁻¹": 996, "highest_vibration_at_Γ_with_the_longitudinal_shift_in_cm⁻¹": 1122}, "structure": {"origin_choice": 2, "cell": {"a": 6.938, "c": 6.046}, "sites": [["Tm", "4a", 0, 0.75, 0.125], ["P", "4b", 0, 0.25, 0.375], ["O", "16h", 0, 0.0752, 0.2128]], "relaxed_in": "BLYP", "starting_structure": "a measured one from the Crystallography Open Database"}, "notes_on_the_results": {"notes": ["Electronic permittivity ε∞, with the ions held: 3.08 in the plane of a and b and 3.48 along c, with a mean of 3.21. Well below the gap and above the vibrations, the mean gives a refractive index of 1.792, and the birefringence is 0.110, with the higher index for a field along c.", "Born charges in e, as means over directions: Tm +3.91, P +3.70 (principal values +3.35, +3.35 and +4.40), O −1.90 (principal values −2.90, −1.78 and −1.03).", "Static permittivity, with the ions free and the cell held: 9.11 in the plane of a and b and 10.4 along c, with a mean of 9.55. Of the 6.34 that the ions add to the mean, 3.22 comes from the vibration at 181 cm⁻¹ (kinetic energy 47% O, 35% Tm and 18% P), 1.90 from that at 244 cm⁻¹ (55% O, 35% Tm and 10% P) and 0.58 from that at 923 cm⁻¹ (57% O and 43% P). The polar vibrations' mean frequency, weighted by what each adds and taken over inverse squares, is 218 cm⁻¹.", "Optical vibrations at Γ, without the longitudinal shift, run from 126 to 996 cm⁻¹, and number 33. The lowest one's kinetic energy is 88% Tm, and the highest one's 60% O and 40% P. With the field that a long polar wave brings, the highest frequency in any direction is 1122 cm⁻¹, and that vibration's kinetic energy is 52% O and 48% P."]}, "run_times": {"this_calculation": ["Our DFT code, BLYP DFPT Γ-point phonons, permittivity and Born charges with their ground state (12 atoms, 4×4×4 k-mesh): 64 s on 4 vCPUs (AMD EPYC)."]}}